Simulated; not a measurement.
{"formula": "Ni6RuGa", "space_group": "Fmmm", "property": "magnetic ground state among collinear orders", "method": {"name": "r²SCAN", "program": "dft", "known_error": "On metals of V to Ni other than oxides and halides in our tests, it told rightly whether a magnet has a net moment or is an antiferromagnet in 82 of 96, made strong magnets' net moments 14% too large on average, and gave moments to 13 of 22 that have no magnetic order. Its competing phases and elements may have used any of our builds. Put on one zero, their energies agreed within 0.13 meV per atom in nine of ten, but about one magnetic run in fifty ended in another state."}, "notes": ["The moments are spins alone, and a site's is that within a sphere whose radius is about 0.4 of its atom's shortest bond.", "A label such as Ni1 counts that element's sites, in the structure's order.", "Moments that are too large can reverse the polarisation's sign, as they do in iron.", "In our tests r²SCAN made most magnetic metals' net moments too large, a few by over half. A weak moment can be several times too large, and even a large one may not be real."], "caution": "Some of these results are doubtful; see the notes after them.", "structure": {"cell": {"a": 5.036, "b": 7.127, "c": 10.1}, "sites": [["Ni", "8i", 0, 0, 0.2501], ["Ni", "16j", 0.25, 0.25, 0.1307], ["Ru", "4a", 0, 0, 0], ["Ga", "4b", 0, 0, 0.5]], "relaxed_in": "r²SCAN", "starting_structure": "a calculated one from the Alexandria database"}, "values": {"magnetic_order": "ferromagnetic", "kind_of_order_is_decided_in_this_method": true, "net_moment_μB_per_formula_unit": 4.6, "magnetisation_T": 0.59, "site_moments_μB": {"Ni1": 0.68, "Ni2": 0.65, "Ru": 1.02, "Ga": -0.04}, "spin_polarisation_at_fermi_level_percent": -48, "list_of_orders": [{"order": "parallel spins", "energy_meV_per_magnetic_atom": 0}, {"order": "spins opposed in none of the Ni2–Ni2 pairs at 2.41 Å, none at 2.64 Å and all at 3.56 Å (0.4 μB on only 2/3 of the Ni and no moment on Ru)", "energy_meV_per_magnetic_atom": 30}, {"order": "spins opposed in none of the Ni2–Ni2 pairs at 2.41 Å, all at 2.64 Å and all at 3.56 Å (0.4 μB on only 2/3 of the Ni and no moment on Ru)", "energy_meV_per_magnetic_atom": 32}, {"order": "spins opposed in all of the Ni2–Ni2 pairs at 2.41 Å, all of the Ni1–Ni1 pairs at 2.52 Å, none of the Ni2–Ni2 pairs at 2.64 Å and none at 3.56 Å (0.3 μB on Ni and 0.4 μB on Ru)", "energy_meV_per_magnetic_atom": 33}]}, "ground_state": {"method": "r²SCAN", "program": "dft", "energy_above_hull_meV_per_atom": 83}, "notes_on_the_results": {"notes": ["By their coarse meshes of k-points, the list's energies can be several meV off.", "The polarisation is averaged over about 0.1 eV, and is negative since it favours the minority spin.", "This is the lowest state found from 26 collinear starts. The list's distances and energies, per Ni or Ru atom, are from rougher runs with fewer k-points, on the structure relaxed from parallel spins. With the two compared states relaxed and with the full k-points, the best other state lies 25 meV per Ni or Ru atom higher. The list leaves out further states, from +33 up.", "The ground state leaves out spin–orbit coupling, which is strong on Ru, and can change or remove the moments, and with them the order and any gap."]}}